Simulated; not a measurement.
{"formula": "Ni2IrTe4", "space_group": "C2/m", "property": "orbital make-up of the electronic states", "method": {"name": "r²SCAN, with Löwdin's projections of the states", "program": "our DFT code", "known_error": "In our tests on 61 crystals, our DFT code and VASP agreed within 0.05 eV on a centre and 1 point on a share nine times in ten, but another choice of orbitals often changes a share by 10 to 60% of itself, and typically moves a centre by 0.1 eV, or by 0.3 for an early metal's d and 0.7 for a metal's p."}, "notes": ["Our DFT code projects the states on free atoms' orbitals, made orthogonal by Löwdin's method, and our own script averages over energy, so counts and shares are approximate.", "A shell's centre is the mean energy of the middle 80% of its filled states, over all its element's atoms, and its marks are the means around their 10% and 90% points. Its count includes its share of the bonds, so a formally empty shell has one too.", "Energies are from the Fermi level, and states are counted down to −12 eV, or −17 for Te 5s and Te 5p. A shell may have gaps between its marks, so its centre is a mean and needn't be a level. Weight in a distant band can pull a mark far out, and the centre too.", "Densities of states are of both spins, and are converged to about 5%, except beside narrow peaks and in dips. Those at the Fermi level are averaged over about 0.1 eV, so beside a steep edge they take in its tail.", "The rest of the states lies in shells that aren't named, such as most elements' outer s, or in no orbital, as between the atoms. Most metals' empty p shells aren't projected on, so their neighbours' counts and shares take in part of that weight.", "These states are calculated without spin–orbit coupling, which would split Ir 5d and Te 5p."], "structure": {"cell": {"a": 12.595, "b": 4.033, "c": 6.672, "beta": 119.5}, "sites": [["Ni", "4i", 0.2623, 0, 0.285], ["Ir", "2a", 0, 0, 0], ["Te", "4i", 0.1224, 0, 0.467], ["Te", "4i", 0.3652, 0, 0.0224]], "relaxed_in": "r²SCAN", "starting_structure": "a calculated one from the Alexandria database"}, "values": {"filled_shells": {"Ni 3d": {"electrons_per_atom": 8.9, "centre_eV": -2.14, "lower_mark_eV": -3.8, "upper_mark_eV": -0.9}, "Ir 5d": {"electrons_per_atom": 8.1, "centre_eV": -3.27, "lower_mark_eV": -5.7, "upper_mark_eV": -1.2}, "Te 5s": {"electrons_per_atom": 1.9, "centre_eV": -12.24, "lower_mark_eV": -13.5, "upper_mark_eV": -7.4}, "Te 5p": {"electrons_per_atom": 4.2, "centre_eV": -4.24, "lower_mark_eV": -6.7, "upper_mark_eV": -1.2}}, "states_at_the_fermi_level_per_eV_per_atom": 0.52, "mean_states_per_eV_per_atom_in_ranges_from_the_fermi_level": {"−1.5 to 0 eV": 0.66, "−0.3 to 0 eV": 0.53, "0 to 0.3 eV": 0.48, "0 to 1.5 eV": 0.56}, "shares_at_the_fermi_level_percent": {"Te 5p": 44, "Ni 3d": 37, "Ir 5d": 10, "Te 5s": 4, "the rest": 4}, "states_at_the_fermi_level_per_eV_per_atom_of_its_element": {"Ni 3d": 0.67, "Ir 5d": 0.38, "Te 5s": 0.038, "Te 5p": 0.4}}, "ground_state": {"method": "r²SCAN", "program": "our DFT code", "energy_above_hull_meV_per_atom": 84, "magnetic_order": "none"}, "notes_on_the_results": {"notes": ["Within 1.5 eV of the Fermi level the density of states, per eV and atom and averaged over about 0.1 eV, is highest (1.09) at the lower end of that range. Within 1.5 eV of the Fermi level it is lowest (0.38) at the upper end of that range."]}, "run_times": {"this_property": ["Our DFT code, r²SCAN single point with density of states (7 atoms, 486 k-points, 3,468-point k-mesh for the density of states): 56 s on 16 vCPUs (Intel Xeon)."]}}